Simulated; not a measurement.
{"formula": "Bi2TiO5", "space_group": "Pnma", "property": "spin–orbit splittings at the band edges", "method": {"name": "r²SCAN with spin–orbit coupling", "program": "dft", "known_error": "In our tests on 11 semiconductors with no atom heavier than tellurium, r²SCAN's split-off energies were typically 5% under the measured ones (in Carrier and Wei, arXiv:cond-mat/0403409), while its gaps are usually too narrow, and its spin splittings have had only one test against measurement (Sakano et al., arXiv:1205.3005)."}, "notes": ["The bands, and so the gap, were made self-consistent with spin–orbit coupling, with no atom moved.", "The crystal has an inversion, which with time reversal keeps every level twofold, so no band's spins are split.", "Coordinates of k are in the reciprocal axes of the conventional cell.", "The remaining notes are on the crystal's structure and ground state.", "With spin–orbit coupling a gap in r²SCAN is usually too narrow, so it needn't be nearer the real one than the gap without."], "caution": "The crystal's structure or ground state is in some doubt; see the notes after the results.", "structure": {"cell": {"a": 11.313, "b": 3.913, "c": 11.049}, "sites": [["Bi", "4c", 0.0807, 0.25, 0.2168], ["Bi", "4c", 0.1386, 0.25, 0.552], ["Ti", "4c", 0.2101, 0.25, 0.8639], ["O", "4c", 0.0107, 0.25, 0.3976], ["O", "4c", 0.0609, 0.25, 0.8159], ["O", "4c", 0.2546, 0.25, 0.0293], ["O", "4c", 0.2525, 0.25, 0.3725], ["O", "4c", 0.3134, 0.25, 0.7308]], "relaxed_in": "r²SCAN", "starting_structure": "a calculated one from the Alexandria database"}, "values": {"r²SCAN_gap_without_the_coupling_eV": 2.91, "r²SCAN_gap_with_the_coupling_eV": 2.61, "valence_top_at": "zone-boundary point k = (0, 0.5, 0.5)", "conduction_bottom_at": "near k = (0, 0.17, 0.12)", "valence_spin_splitting_meV": 0, "valence_spin_splitting_coefficient_α_eV_Å": 0, "conduction_spin_splitting_meV": 0, "conduction_spin_splitting_coefficient_α_eV_Å": 0}, "ground_state": {"method": "r²SCAN", "program": "dft", "energy_above_hull_meV_per_atom": 37, "magnetic_order": "none"}, "notes_on_the_results": {"notes": ["Without the coupling, neither edge is a threefold level that lies clear of the other bands, so no split-off energy is given.", "The remaining notes are on the crystal's structure and ground state.", "Another structure of this formula, one from the Materials Project in space group Cmc2_1, lies 23 meV per atom below the crystal.", "The ground state's band edges weren't searched for again with spin–orbit coupling, so its gap with that may be too wide.", "Without spin–orbit coupling, a wide gap in r²SCAN of an oxide of Bi is typically within about 10% of the measured edge of absorption."]}, "run_times": {"this_property": ["r²SCAN+SOC single point with band energies (32 atoms, 20 k-points, with a search for the band edges over many further k-points): 43 s on 16 vCPUs (AMD EPYC)."]}}